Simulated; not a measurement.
{"formula": "C5H8NO8PSr2", "space_group": "P-1", "property": "refractive index and optical absorption", "method": {"name": "r²SCAN+rVV10 by independent particles, moved to HSE06's gap, without excitons, local fields, phonons or spin–orbit coupling", "program": "dft", "known_error": "In our tests on 54 crystals with direct gaps over 1.2 eV, it missed the refractive index measured below the gap by 3% on average, while Abbe numbers were about a quarter too high, and absorption near the edge was often only half the measured."}, "notes": ["Local fields would lower the index and the absorption most for light polarised perpendicular to its layers. In our tests on four layered semiconductors, that index less the one within the layers was 0.2 to 0.6 too high, so a large birefringence may be half the real one, and a small one many times too small or of the wrong sign.", "Coordinates of k are in the reciprocal axes of the conventional cell.", "The remaining notes are on the crystal's structure and ground state.", "The gap in r²SCAN+rVV10 is typically 20 to 30% too narrow, by our tests."], "structure": {"cell": {"a": 6.816, "b": 7.151, "c": 11.318, "alpha": 95.36, "beta": 103.65, "gamma": 95.05}, "sites": [["Sr", "2i", 0.0421, 0.1518, 0.3569], ["Sr", "2i", 0.3037, 0.6655, 0.4197], ["C", "2i", 0.2289, 0.4062, 0.1359], ["C", "2i", 0.293, 0.6045, 0.1083], ["C", "2i", 0.3611, 0.3835, 0.7813], ["C", "2i", 0.4853, 0.9109, 0.1976], ["C", "2i", 0.49, 0.9698, 0.6794], ["P", "2i", 0.1879, 0.3648, 0.6308], ["O", "2i", 0.048, 0.1769, 0.596], ["O", "2i", 0.0508, 0.9817, 0.8645], ["O", "2i", 0.0564, 0.5237, 0.6389], ["O", "2i", 0.1507, 0.2849, 0.0449], ["O", "2i", 0.2511, 0.3771, 0.246], ["O", "2i", 0.3209, 0.3822, 0.539], ["O", "2i", 0.3368, 0.851, 0.6377], ["O", "2i", 0.3677, 1.0015, 0.3734], ["N", "2i", 0.4515, 0.7078, 0.2091], ["H", "2i", 0.0221, 0.1106, 0.096], ["H", "2i", 0.1002, 0.0929, 0.9238], ["H", "2i", 0.1567, 0.6782, 0.0943], ["H", "2i", 0.2786, 0.342, 0.8492], ["H", "2i", 0.3379, 0.5934, 0.021], ["H", "2i", 0.3501, 0.9526, 0.1369], ["H", "2i", 0.3849, 0.0556, 0.8409], ["H", "2i", 0.4034, 0.5363, 0.8008]], "relaxed_in": "r²SCAN+rVV10", "starting_structure": "a measured one from the Crystallography Open Database"}, "values": {"refractive_index_at_long_wavelengths": 1.61, "electronic_permittivity": 2.59, "refractive_index_at_589_nm": 1.62, "refractive_index_at_589_nm_by_polarisation": {"at 40° from b": 1.58, "at 20° from c": 1.64, "at 50° from b": 1.66}, "birefringence_at_long_wavelengths": 0.077, "birefringence_at_589_nm": 0.08, "abbe_number": 63, "onset_of_direct_absorption_at_1_per_μm_eV": 6.59, "onset_above_band_gap_eV": 0.73, "onset_of_direct_absorption_at_10_per_μm_eV": 7.29, "direct_absorption_at_589_nm_per_μm": 0, "efficiency_of_an_ideal_solar_cell_0.5_μm_thick_by_direct_absorption_percent": 0.0}, "ground_state": {"method": "r²SCAN+rVV10", "program": "dft", "energy_above_hull_meV_per_atom": 146, "magnetic_order": "none"}, "notes_on_the_results": {"notes": ["Every transition is moved up by 1.21 eV, which makes the least direct gap 5.89 eV, as in HSE06. The band gap in HSE06 is 5.86 eV, and without phonons nothing is absorbed between the two.", "The transition across r²SCAN+rVV10's least direct gap, at the zone-boundary point k = (0.5, −0.5, 0), is forbidden or nearly so: its Kane energy 2|p|²/m is under 0.01 eV. The first transition at that point whose mean Kane energy is 1 eV or more lies 1.74 eV higher.", "Direct absorption that is under 1 per μm, but can still matter in a thick piece, begins at the least direct gap of 5.89 eV.", "Some polarisation reaches 1 per μm at 5.99 eV, and at 6.70 eV all of them do, a spread of 0.71 eV. The first polarisation lies at 19° from a and the last at 31° from b, 72° apart. In between, the strongest absorption falls back to 0.46 per μm, at 6.42 eV.", "Up to 13 eV, the mean ε₂, smoothed, has a peak of 1.8 at 7.9 eV.", "The onsets share the error of HSE06's gap. In our tests on crystals other than halides to which it gave 4 to 6 eV, HSE06 missed 14 measured band gaps by 0.4 eV on average, nearly always too narrow, and 28 edges of absorption by as much, either way."]}, "run_times": {"this_property": ["HSE06 single point with band energies (50 atoms, 12 k-points, bands at 6 k-points): 34 s on 16 vCPUs (AMD EPYC).", "r²SCAN+rVV10 single point with independent-particle optics, 2 runs (50 atoms, 36 k-points): 46 s (1 k-point for the optics, 104 empty bands) and 9.5 min (146 empty bands) on 16 vCPUs (AMD EPYC).", "Together these used 2.9 vCPU-hours."]}}